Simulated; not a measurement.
{"formula": "Sb", "space_group": "R-3m", "property": "barrier to an atom's migration", "of": {"atom": "Sb", "mechanism": "interstitial", "path": "the easiest"}, "method": {"name": "r²SCAN+rVV10 in a supercell, on paths from nudged elastic bands in the learned potential PET-MAD", "program": "The DFT code, with UPET 0.3.1 and ASE 3.30 for the paths", "known_error": "For self-interstitials in our tests, plain r²SCAN was within 0.06 eV of the measured barrier in four pure metals, and 0.8 eV above it in platinum."}, "notes": ["The barrier is the least energy, above the lowest form of one isolated interstitial, at which the hops that were found join into an endless path. The energy to make the interstitial, its binding to other defects, and zero-point motion are left out.", "The supercell has 50 atoms and repeats every 11.3 Å, with the crystal's lattice held. The interstitial is neutral, since the crystal is a metal.", "The potential's own values, the hops' lengths and the size corrections come from structures that the learned potential PET-MAD relaxed and DFT didn't. The potential was trained on r²SCAN.", "Each energy has its own size correction, for the strain between the defect and its periodic copies, which the potential finds in a cell of 250 atoms.", "The limiting hop is that of DFT's path, and needn't be the one that sets the potential's own barrier.", "Fixed settings of the search for hops, unless a run says otherwise: BFGS relaxes the defect's forms to 0.015 eV/Å or for 150 steps, whichever comes first. A band starts with 5 to 9 images between its ends, and has springs of 1 eV/Å² and the improved tangent. FIRE moves it to 0.3 eV/Å or for 25 steps, and then, with its top image climbing and looser limits for the others, to 0.04 eV/Å or for 80 steps. A band that passes a resting place is split there. A top image that hasn't settled is then moved on its own, by BFGS. A hop is given up if its ends relax to other places, if over 0.12 eV/Å is left on its top image, or if an atom jumps over 2.2 Å between images. In a larger cell BFGS relaxes each form and saddle to 0.01 eV/Å or for 110 steps, with a saddle kept from moving along its band. Any band still running 120 minutes into the search is stopped, and so is any relaxation at 180 minutes.", "Fixed settings of DFT's correction of a hop: it takes up to 10 quasi-Newton steps, which start from the potential's force constants and move no atom over 0.2 Å. They end once the next is predicted to change the energy by under 0.02 eV, or 0.06 after the last that is allowed, and that change is added. A saddle whose first forces reach 0.15 eV/Å (rms) is also tested by a step off it.", "The values leave out spin–orbit coupling."], "caution": "Some of these results are doubtful; see the notes after them.", "values": {"barrier_eV": 0.14, "path_crosses_the_crystal": "in the ab plane", "hops_calculated_in_DFT": [{"between": "form C and form C", "atoms_move_by_Å": [1.53, 1.37, 1.37], "saddle_above_the_lowest_form_eV": 0.12}, {"between": "form C and form A", "atoms_move_by_Å": [1.36, 1.13], "saddle_above_the_lowest_form_eV": 0.14}], "energy_above_the_lowest_form_eV": {"form C": 0.0, "form A": 0.07, "form B": 0.07}, "neighbours_of_the_atom_that_moves_farthest": {"at_the_limiting_saddle": "4 Sb at 2.76 to 3.05 Å", "nearest_other_atom_there": "Sb at 3.56 Å"}, "size_correction_in_the_barrier_eV": 0.04, "by_the_learned_potential_alone": {"barrier_eV": 0.23, "energies_along_the_limiting_hop_without_size_correction_eV": [0.04, 0.05, 0.07, 0.1, 0.1, 0.04, 0.01], "limiting_hop_bows_by_Å": 0.0}}, "structure": {"cell": {"a": 4.328, "c": 11.342}, "sites": [["Sb", "6c", 0, 0, 0.2333]], "relaxed_in": "r²SCAN+rVV10", "starting_structure": "a measured one from the Crystallography Open Database"}, "ground_state": {"method": "r²SCAN+rVV10", "program": "dft", "energy_above_hull_meV_per_atom": 0, "magnetic_order": "none"}, "notes_on_the_results": {"notes": ["As the potential relaxes it, without DFT, the interstitial can rest in several forms. Form A is at (0.05, 0.10, 0.05), with 6 Sb at 2.82 to 3.28 Å. Form B, which is 0.01 eV higher, is a pair of Sb atoms 2.76 Å apart, in place of one on a site of Sb. Form C, which is 0.04 eV lower, is a pair of Sb atoms 2.70 Å apart, in place of one on a site of Sb.", "The path that was followed crosses the crystal in the ab plane. With other hops, which only the potential followed here and puts no higher than the limiting one, a path crosses the crystal in all three directions. As the potential relaxes it, form A has equivalent places 0.7 Å apart, which the search counts as one. No saddle was sought for the step between them, so if the path needs that step, the barrier may be higher.", "On the potential's interstitial and saddle, r²SCAN+rVV10 found forces of 0.11 eV/Å (rms). Relaxing them in r²SCAN+rVV10 moved atoms by up to 0.20 Å. That took 1 step for the interstitial and 2 steps for the saddle.", "No barrier is given for all three directions, since one candidate hop was only screened, and not followed to its saddle, and the learned potential errs too much for this defect to be sure that this hop isn't the lowest.", "To the potential this lattice is squeezed, with a mean pressure of 0.9 GPa, which can shift its own values.", "In the supercell the potential has 0.31 eV for the saddle that limits its own easiest path, and on the same structures, with no atom moved, a second potential, PET-OMat, has 0.41 eV.", "The search follows a limited number of forms and hops, and can miss a lower path. Of 37 candidate hops, 16 were followed to a saddle, and 4 of those proved to be several hops in a row."]}, "run_times": {"this_property": ["The learned potential PET-MAD, relaxations and nudged elastic bands for an interstitial's hops (51 atoms, at least 16 paths, minima and saddles relaxed again with 251 atoms): 7.3 min on 16 vCPUs (Intel Xeon).", "The learned potential PET-MAD, finite-difference Hessian to precondition DFT's steps, 5 runs (51 atoms): 22 to 25 s each on 4 vCPUs (Intel Xeon), summing to 2.0 min.", "r²SCAN+rVV10 single point, 11 runs (51 atoms, 54 k-points): 89 s to 9.6 min each on 16 vCPUs, summing to 64 min.", "Together these used 19 vCPU-hours."]}}